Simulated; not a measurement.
{"formula": "TlCrBr3", "space_group": "Pm-3m", "property": "magnetic ground state among collinear orders", "method": {"name": "r²SCAN+U+rVV10 (U = 1 eV on Cr)", "program": "dft", "known_error": "On oxides and halides with a U in our tests, it told rightly whether a magnet has a net moment or is an antiferromagnet in 158 of 184, missed measured ordered moments by 0.3 μB on average, and gave an order to 10 of 11 that really have none. Its competing phases and elements may have used any of our builds. Put on one zero, their energies agreed within 0.13 meV per atom in nine of ten, but about one magnetic run in fifty ended in another state."}, "notes": ["The moments are spins alone, and a site's is that within a sphere whose radius is about 0.4 of its atom's shortest bond.", "The values with spin–orbit coupling rest on a further run, with no atom moved and the spins started along c. All the others leave it out.", "The polarisation is averaged over about 0.1 eV."], "caution": "Some of these results are doubtful; see the notes after them.", "structure": {"cell": {"a": 5.2}, "sites": [["Tl", "1a", 0, 0, 0], ["Cr", "1b", 0.5, 0.5, 0.5], ["Br", "3c", 0, 0.5, 0.5]], "relaxed_in": "r²SCAN+U+rVV10 (U = 1 eV on Cr)", "starting_structure": "a calculated one from the Alexandria database"}, "values": {"magnetic_order": "ferromagnetic", "kind_of_order_is_decided_in_this_method": true, "net_moment_μB_per_formula_unit": 4.0, "magnetisation_T": 0.33, "site_moments_μB": {"Cr": 3.66}, "spin_polarisation_at_fermi_level_percent": 100, "whole_band_gap_of_the_insulating_spin_eV": 3.82, "with_spin_orbit": {"sizes_of_spin_moments_μB": {"Cr": 3.66}, "net_spin_moment_μB_per_formula_unit": 4.0}, "without_it_on_the_same_k_points": {"sizes_of_spin_moments_μB": {"Cr": 3.66}, "net_spin_moment_μB_per_formula_unit": 4.0}, "list_of_orders": [{"order": "parallel spins", "energy_meV_per_magnetic_atom": 0}, {"order": "spins opposed in 1/6 of the Cr–Cr pairs at 5.20 Å", "energy_meV_per_magnetic_atom": 30}, {"order": "spins opposed in 1/3 of the Cr–Cr pairs at 5.20 Å", "energy_meV_per_magnetic_atom": 106}, {"order": "spins opposed in 2/3 of the Cr–Cr pairs at 5.20 Å", "energy_meV_per_magnetic_atom": 259}, {"order": "spins opposed in all of the Cr–Cr pairs at 5.20 Å", "energy_meV_per_magnetic_atom": 435}]}, "ground_state": {"method": "r²SCAN+U+rVV10", "program": "dft", "energy_above_hull_meV_per_atom": 36}, "notes_on_the_results": {"notes": ["By their coarse meshes of k-points, the list's energies can be several meV off.", "The pairs that Br bridges at over 140° are Cr–Br–Cr at 5.20 Å (180°).", "This is the lowest state found from five collinear starts. The list's distances and energies, per Cr, are from rougher runs with fewer k-points, on the structure relaxed from parallel spins. With the two compared states relaxed and with the full k-points, the best other state of short period (spins opposed in 1/3 of the pairs at 5.20 Å) lies 97 meV per Cr higher. An order that turns over less often, as with two layers up and two down, or unevenly, as with one spin in four, lies closer to parallel spins, at +43 meV per Cr with the full k-points, but isn't counted as the best other state.", "The Cr ions lie on a symmetry axis and, by a rough count from the net moment, may have their d level partly filled, and no run started from a Jahn–Teller distortion that alternates from ion to ion. So r²SCAN+U+rVV10 could have missed a gap that needs such a distortion, or an order of the orbitals or charges.", "The electrons with a U may settle in several states, and this is the lowest that a search found in this cell.", "It is a half-metal, with its gap in the minority spin.", "The crystal comes out as a metal with its U, which suits insulators: a U favours moments, and an order of charges or orbitals that would open a gap can be missed."]}}